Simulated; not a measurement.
{"formula": "CaYAgS3", "space_group": "C2/m", "property": "lattice thermal conductivity", "of": {"temperature_K": 300}, "method": {"name": "harmonic phonons by finite displacements in r²SCAN", "program": "Our DFT code for the forces and phonopy 4.13 for the interpolation, with our own scripts for the force constants and sums", "known_error": "In our tests of r²SCAN, 11 of 136 crystals with a measured structure had an imaginary mode, and in 7 crystals whose lowest mode was at 20i to 73i cm⁻¹, VASP's lay within 9 cm⁻¹ of it."}, "notes": ["Wavevectors q are in the reciprocal axes of the conventional cell.", "The remaining notes are on the crystal's structure and ground state.", "r²SCAN puts Cu's and Ag's filled d levels too high, so such a compound's gap is typically 0.6 to 1.1 eV too narrow, and can close."], "values": {"conductivity_W_per_m_K": null}, "structure": {"cell": {"a": 17.176, "b": 3.88, "c": 8.197, "beta": 103.94}, "sites": [["Ag", "4i", 0.0249, 0, 0.7146], ["Ca", "4i", 0.369, 0, 0.9288], ["Y", "4i", 0.3348, 0, 0.4094], ["S", "2a", 0, 0, 0], ["S", "2d", 0, 0.5, 0.5], ["S", "4i", 0.1711, 0, 0.3538], ["S", "4i", 0.1826, 0, 0.8327]], "relaxed_in": "r²SCAN", "starting_structure": "a calculated one from the Open Quantum Materials Database"}, "ground_state": {"method": "r²SCAN", "program": "our DFT code", "energy_above_hull_meV_per_atom": 45, "magnetic_order": "none"}, "notes_on_the_results": {"notes": ["No conductivity was calculated, since the Boltzmann equation needs every phonon to be real.", "There are imaginary modes at 4 of the 6 wavevectors that were calculated. The lowest calculated mode is 28i cm⁻¹ at q = (1/2, 1/2, 1/2). It has 90% of its kinetic energy on Ag, and moves the atoms mostly along b. Ag moves furthest. So the crystal would distort at 0 K, unless zero-point motion prevents it. Heat can make such a structure stable, which harmonic phonons can't show."]}, "run_times": {"this_property": ["Our DFT code, r²SCAN single point, 106 runs: from 12 s (12 atoms, 192 k-points) to 54 s (24 atoms, 96 k-points) on 16 vCPUs, summing to 56 min.", "Our DFT code, r²SCAN DFPT permittivity and Born charges with their ground state (12 atoms, 96 k-points, further k-points of its own for the field's response): 46 s on 16 vCPUs (AMD EPYC).", "phonopy, phonon spectrum and thermal properties from given force constants (12 atoms): 11 s on 4 vCPUs (Intel Xeon).", "phonopy, phonon density of states from given force constants (12 atoms): 4 s on 4 vCPUs (Intel Xeon).", "Together these used 15 vCPU-hours."]}}